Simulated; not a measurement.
{"material": "amorphous Ge₃₈Sb₂₈Te₃₄", "family": "selector and phase-change alloys", "design": {"base": "Ge", "second": "Te", "second_percent": 34, "third": "Sb", "third_percent": 28, "fourth": null, "fourth_percent": 0}, "nominal_atomic_percent": {"Ge": 38.0, "Sb": 28.0, "Te": 34.0}, "method": "One cell of this glass, which learned potentials quenched from the melt and DFT then relaxed. One cell's values scatter about the glass's. The melts were cooled under a load, which was chosen to bring six trial glasses near their measured densities. So fast a quench leaves more disorder than a real glass has, and the composition may really crystallise or unmix. VASP then calculated the cells in r²SCAN+rVV10 at one k-point, without spin. A cell counts as relaxed if no force is over 0.15 eV/Å. A learned potential proposes how the ions follow a strain or a field, and directions in which it slides are pinned. That can leave one cell's modulus a fifth too high. The moduli are Voigt's averages, an upper bound. Neighbours are counted within 0.4 Å of the sum of their covalent radii but not across four-membered rings, and their means are over the atoms. The mean bond length averages each kind of bond's median. The formation energy is from the elements' crystals and molecules, whose runs had their own cutoff and k-meshes, with no correction. The electrons' responses are plain r²SCAN's. The spectrum is of independent electrons on a finer mesh, with the empty bands raised by HSE06's shift. Tauc's line is fitted where α is 100,000 to 400,000 per cm. The index is at 1550 nm, from that spectrum alone. The index leaves out the defects' absorption, below the Tauc gap or under 0.25 eV in r²SCAN. A nearly gapless cell's index can be a fifth from the others'.", "check_against_measurements": {"summary": "Against measurements on chalcogenide films and glasses, this method's mean error, and its root-mean-square error in a change, were: density 3% low and 4% (32 cases, and 1 with no value); Young's modulus 14% low and 20% (32 cases); index 7% high and 11% (18 cases); dielectric constant κ 4% high and 24% (8 cases, and 2 with no value); Tauc gap 22% low and 29% (27 cases). Over amorphous materials of all sorts, they were 1% high and 2% for 50 bond lengths, and 1% high and 13% for 53 coordination numbers. Between like materials the Tauc gap did no better than predicting no change. There were too few cases to judge dielectric constant κ. No formation energy or thermal conductivity was compared.", "properties": {"density": {"bar": "met", "least_change_taken_as_resolved": "10%"}, "Young's modulus": {"bar": "missed, with an error in a change of 20%, against a bar of 13% and 44% for predicting no change", "least_change_taken_as_resolved": "22%"}, "refractive index": {"bar": "missed, with an error in a change of 11%, against a bar of 3.5% and 22% for predicting no change", "least_change_taken_as_resolved": "13%"}, "mean bond length": {"bar": "missed, with an error in a change of 2.7% among films, against a bar of 2% and 22% for predicting no change", "least_change_taken_as_resolved": "4%"}, "mean coordination number": {"bar": "missed, with an error in a change of 13% (15% among films), against a bar of 10% and 69% for predicting no change", "least_change_taken_as_resolved": "17%"}}, "failed": {"Tauc gap, between like materials": "an error in a change of 29%, against a bar of 9% and 24% for predicting no change"}}, "atoms_in_the_cell": {"Ge": 38, "Sb": 28, "Te": 34}, "density_g_per_cm3": 5.72, "youngs_modulus_gpa": 32.246, "mean_coordination": 3.1, "mean_bond_length_angstrom": 2.721, "formation_energy_ev_per_atom": 0.092, "bulk_modulus_gpa": 20.046, "shear_modulus_gpa": 13.088, "failures": [], "structure_from_the_learned_potential": {"cubic_cell_side_angstrom": 14.516, "positions_angstrom": {"Ge": [[7.545, 14.458, 1.603], [2.131, 14.032, 13.192], [11.586, 1.189, 10.376], [2.35, 13.667, 9.584], [7.804, 1.589, 11.218], [2.299, 11.675, 12.458], [3.007, 5.285, 4.221], [0.069, 10.894, 11.718], [9.623, 13.453, 0.895], [4.126, 3.307, 9.563], [2.977, 1.719, 12.371], [10.707, 1.846, 3.662], [4.537, 1.951, 3.715], [2.875, 1.488, 1.995], [9.396, 8.226, 1.425], [3.362, 13.931, 0.802], [2.767, 7.909, 7.719], [7.719, 14.236, 9.54], [0.215, 10.418, 9.264], [11.263, 0.656, 1.526], [10.869, 8.58, 13.873], [7.617, 13.806, 3.973], [6.728, 3.103, 3.16], [2.298, 10.433, 7.783], [13.506, 8.158, 6.208], [5.73, 13.084, 0.712], [8.83, 12.069, 5.599], [14.302, 14.324, 13.922], [14.117, 6.198, 9.764], [0.066, 8.658, 12.816], [7.901, 8.787, 6.921], [14.306, 12.701, 5.795], [0.464, 1.795, 2.614], [9.974, 1.134, 12.294], [3.381, 3.167, 5.516], [14.37, 2.454, 4.968], [9.272, 4.783, 5.416], [6.94, 7.561, 13.38]], "Sb": [[13.571, 5.023, 5.597], [3.244, 10.263, 0.145], [9.485, 13.056, 12.783], [10.852, 2.657, 14.323], [7.377, 11.489, 9.613], [12.863, 12.912, 12.14], [6.021, 0.258, 7.535], [11.456, 12.085, 4.446], [14.034, 14.516, 10.022], [2.852, 5.631, 12.535], [8.295, 7.379, 11.051], [10.114, 11.147, 2.143], [5.336, 3.607, 7.176], [5.426, 4.74, 11.46], [1.516, 1.879, 6.956], [6.061, 6.43, 6.82], [11.259, 9.256, 5.211], [14.039, 9.914, 2.241], [5.665, 10.612, 1.854], [5.81, 2.228, 12.967], [8.189, 5.804, 0.463], [1.293, 8.192, 0.641], [14.483, 3.92, 1.01], [13.643, 14.041, 2.006], [2.747, 3.438, 0.213], [4.519, 0.73, 10.064], [7.79, 2.512, 0.76], [9.99, 2.837, 7.689]], "Te": [[3.948, 7.623, 5.269], [4.893, 7.45, 9.211], [13.668, 2.261, 13.14], [4.271, 5.317, 1.923], [6.526, 13.121, 12.727], [12.902, 8.529, 8.814], [7.19, 5.603, 3.867], [5.026, 13.981, 4.386], [12.108, 7.838, 2.88], [3.772, 11.446, 10.313], [0.598, 6.016, 3.444], [9.652, 10.629, 8.097], [8.31, 1.691, 4.958], [13.129, 12.371, 8.29], [10.109, 14.471, 8.456], [7.903, 9.825, 4.367], [11.164, 4.428, 3.403], [7.612, 9.912, 14.413], [12.256, 10.787, 0.142], [12.016, 3.638, 9.489], [12.261, 1.073, 5.653], [1.256, 5.562, 7.627], [1.655, 3.384, 10.62], [9.992, 9.571, 11.601], [2.283, 13.514, 6.854], [1.609, 7.73, 10.826], [9.512, 5.262, 12.524], [12.672, 6.877, 12.996], [0.728, 10.106, 5.497], [5.815, 11.933, 7.306], [9.912, 6.895, 6.885], [4.455, 8.138, 12.898], [7.895, 3.6, 9.493], [2.146, 12.101, 2.207]]}}, "structure_relaxed_by_dft": {"cubic_cell_side_angstrom": 14.503, "positions_angstrom": {"Ge": [[7.594, 14.442, 1.633], [2.207, 13.938, 13.183], [11.427, 1.131, 10.181], [2.234, 13.471, 9.585], [7.791, 1.749, 11.223], [2.331, 11.631, 12.339], [3.395, 5.272, 4.302], [0.062, 10.898, 11.658], [9.704, 13.52, 0.797], [4.227, 3.254, 9.665], [3.101, 1.622, 12.363], [10.565, 1.858, 3.547], [4.525, 1.723, 3.903], [2.928, 1.473, 2.057], [9.431, 8.229, 1.533], [3.353, 13.877, 0.879], [2.828, 7.987, 7.48], [7.53, 0.03, 9.363], [0.095, 10.362, 9.191], [11.405, 0.691, 1.458], [10.88, 8.483, 13.889], [7.766, 13.9, 4.004], [6.58, 3.067, 3.189], [2.136, 10.436, 7.648], [13.325, 7.981, 6.124], [5.701, 13.073, 0.85], [8.927, 12.234, 5.593], [14.341, 14.203, 13.863], [14.296, 6.179, 9.697], [0.042, 8.654, 12.791], [7.055, 9.55, 6.702], [14.133, 12.73, 5.737], [0.524, 1.695, 2.664], [9.96, 1.098, 12.22], [3.364, 3.048, 5.663], [14.395, 2.246, 5.012], [9.331, 4.718, 5.202], [6.984, 7.534, 13.571]], "Sb": [[13.592, 4.815, 5.497], [3.306, 10.128, 14.457], [9.253, 13.048, 12.709], [11.134, 2.579, 14.127], [7.338, 11.756, 9.692], [12.797, 12.852, 12.122], [5.906, 0.746, 7.304], [11.458, 11.793, 4.486], [13.871, 14.471, 9.961], [2.723, 5.532, 12.545], [8.272, 7.314, 11.173], [10.141, 11.211, 2.055], [5.45, 3.615, 7.279], [5.399, 4.799, 11.667], [1.475, 1.769, 7.115], [6.286, 6.909, 6.71], [11.043, 8.95, 5.033], [14.137, 9.921, 2.192], [5.46, 10.555, 1.925], [5.892, 2.312, 13.16], [8.368, 5.756, 0.63], [1.332, 8.16, 0.589], [14.462, 3.935, 1.236], [13.707, 13.95, 1.956], [2.698, 3.51, 0.319], [4.38, 0.595, 10.123], [7.924, 2.5, 0.878], [10.026, 3.475, 7.857]], "Te": [[4.096, 8.063, 5.143], [4.844, 7.475, 9.123], [13.865, 2.217, 13.156], [4.343, 5.277, 1.729], [6.32, 13.112, 12.802], [12.834, 8.402, 8.787], [7.176, 5.636, 3.796], [5.171, 13.625, 4.322], [12.312, 7.766, 2.75], [3.84, 11.333, 10.19], [0.849, 5.804, 3.495], [9.21, 10.173, 8.124], [8.131, 1.782, 5.147], [12.937, 12.315, 8.259], [9.908, 0.193, 8.204], [7.707, 10.217, 4.182], [11.393, 4.429, 3.312], [7.618, 9.934, 0.077], [12.277, 10.731, 0.091], [12.18, 3.638, 9.675], [12.149, 1.035, 5.594], [1.445, 5.624, 7.517], [1.726, 3.454, 10.668], [9.965, 9.484, 11.618], [2.233, 13.427, 6.881], [1.68, 7.809, 10.833], [9.662, 5.279, 12.618], [12.67, 6.81, 12.873], [0.496, 10.021, 5.459], [5.701, 11.732, 7.341], [9.734, 6.403, 7.272], [4.602, 8.214, 12.725], [7.908, 3.907, 9.708], [2.243, 12.004, 2.32]]}}, "run_times": ["melt and quench on a learned NEP in LAMMPS, and an anneal on PET-MAD-S 1.6, 6 runs (100 atoms): 1,028 to 1,397 s each on 4 vCPUs (AMD EPYC).", "r²SCAN+rVV10 relaxation in VASP, 6 runs (100 atoms): 486 to 1,514 s each on 16 vCPUs (AMD EPYC, Intel Xeon).", "r²SCAN response to a field in VASP, with no result, 2 runs: 59 to 92 s each on 16 vCPUs (AMD EPYC, Intel Xeon).", "r²SCAN+rVV10 elastic constants in VASP, 6 runs (100 atoms): 968 to 1,701 s each on 16 vCPUs (AMD EPYC, Intel Xeon).", "HSE06 levels in VASP, 4 runs (100 atoms): 145 to 308 s each on 16 vCPUs (AMD EPYC, Intel Xeon).", "r²SCAN optical spectrum in VASP, 4 runs (100 atoms): 340 to 640 s each on 16 vCPUs (AMD EPYC, Intel Xeon).", "r²SCAN response to a field in VASP, 2 runs (100 atoms): 3,025 to 3,151 s each on 16 vCPUs (AMD EPYC).", "r²SCAN+rVV10 force constants in VASP, 2 runs (100 atoms): 518 to 529 s each on 16 vCPUs (AMD EPYC)."]}